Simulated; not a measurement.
{"formula": "BiCoSe", "space_group": "P2_13", "property": "point defect", "of": {"defect": "Sb on Se's site"}, "method": {"name": "HSE06 supercell at one k-point, with the atoms held where r²SCAN left them after a search in PBEsol, and corrected for its size", "program": "VASP 6.6.1, with our DFT code for the band gap and the permittivities, and pydefect 0.10.1 for the correction"}, "notes": ["Charges from +1 to −1 were calculated, in a supercell of 48 atoms whose images lie 10.6 Å apart. There, at one mean-value k-point, away from Γ, VASP relaxed eight defect structures with PBEsol, and then, with r²SCAN, the best at each charge that the defect held. A relaxation stops, often at its first step in the second functional, once it is predicted to gain under 4 meV more in the first or 8 meV in the second, and that gain is counted. One that runs out of steps may have up to 50 meV left. The size correction (after Kumagai and Oba) uses a static permittivity of 35, from our DFT code's perturbation theory with r²SCAN. That functional gives this crystal a direct gap of only 0.54 eV, so the permittivity is a rough one, from a coarse k-mesh that avoids the points of high symmetry.", "HSE06 may make the gap of a non-magnetic compound of Co far too wide, as it does pyrite's by over 1 eV, so levels may lie nearer one edge or both than is given.", "The remaining notes are on the crystal's structure and ground state.", "Without spin–orbit coupling, the gap in r²SCAN of a compound of Pb, Bi or Po can be far wider than the real one, as it is in PbTe and Bi₂Te₃.", "With spin–orbit coupling a gap in r²SCAN is usually too narrow, so it needn't be nearer the real one than the gap without.", "r²SCAN puts the magnetic metals Cr, Fe and Co too low in energy beside many of their compounds, so this crystal's energy above the hull may be too high."], "caution": "Some of these results are doubtful; see the notes after them.", "structure": {"cell": {"a": 6.133}, "sites": [["Bi", "4a", 0.3658, 0.3658, 0.3658], ["Co", "4a", 0.0172, 0.0172, 0.0172], ["Se", "4a", 0.6257, 0.6257, 0.6257]], "relaxed_in": "r²SCAN", "starting_structure": "a calculated one from the Alexandria database"}, "values": {"host_band_gap_eV": 0.82, "stable_charges": null, "transition_levels": null}, "ground_state": {"method": "r²SCAN", "program": "our DFT code", "energy_above_hull_meV_per_atom": 115, "magnetic_order": "none"}, "notes_on_the_results": {"notes": ["VASP then ran HSE06 on two of the defect's structures and on the perfect cell, with the atoms held. Those are the states that were stable in r²SCAN or might become so, and the hybrid hasn't tested any other charge. The valence-band top is the perfect cell's highest level, moved by r²SCAN's step from its k-point to the true top, and the gap of 0.8 eV is HSE06's by our DFT code. These values leave out spin–orbit coupling, which narrows the ground state's gap by 0.11 eV.", "The defect seems to be neutral at every Fermi level, with no level found in the gap. No positive state was found to be stable in the gap. No negative state was found to be stable in the gap.", "Counting from the valence-band top, the study from r²SCAN's energies, in the same gap, has (0/−1) shallow, under 0.01 eV from the valence-band top by a hydrogen-like model.", "At a charge of 0, with one unpaired electron, it has 3 Co at 2.52 to 2.55 Å and 1 Bi at 2.87 Å, where Se had 3 Co at 2.45 Å and 1 Bi at 2.76 Å.", "At a charge of 0 the host's own atoms have taken moments in the hybrid, which the runs without spin lack. That can make it far too stable, so these levels and energies can't be trusted.", "In our runs such a defect very seldom keeps an odd electron at every Fermi level, so another stable charge and its level may well have been missed. Only the nearest neighbours are listed, so longer bonds may be left out.", "The remaining notes are on the crystal's structure and ground state.", "Learned potentials relaxed some other structures of this formula and put them higher, and DFT didn't calculate them, so one may still be lower."], "on_the_method": {"known_error": "Only two deep acceptors' levels were checked, which were 0.06 and 0.13 eV deeper than measured."}}, "run_times": {"this_property": ["Our DFT code, HSE06 single point with band energies (12 atoms, 54 k-points, bands at 3 k-points): 2.3 min on 16 vCPUs (Intel Xeon).", "Our DFT code, HSE06 single point (12 atoms, 54 k-points): 58 s on 16 vCPUs (Intel Xeon).", "Our DFT code, r²SCAN single point with band energies (12 atoms, 5×5×5 k-mesh, bands at 4 k-points): 24 s on 4 vCPUs (Intel Xeon).", "Our DFT code, r²SCAN DFPT permittivity and Born charges with their ground state (12 atoms, 32 k-points): 28 min on 4 vCPUs (Intel Xeon).", "Our DFT code, r²SCAN DFPT Γ-point phonons with their ground state (12 atoms, 32 k-points): 23 min on 16 vCPUs (Intel Xeon).", "pydefect, finite-size charge corrections, 8 runs: 2 to 3 s each on 4 vCPUs (AMD EPYC), summing to 22 s.", "Its runs, timed or not, include those on the perfect crystal, and the semilocal search for the defect's structures."]}}